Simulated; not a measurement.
{"material": "amorphous C₅₉Si₃₅H₆ at 2.632 g/cm³", "family": "covalent amorphous films", "design": {"base": "C", "second": "H", "second_percent": 6, "third": "Si", "third_percent": 35, "fourth": null, "fourth_percent": 0, "packing": 99}, "nominal_atomic_percent": {"C": 59.0, "H": 6.0, "Si": 35.0}, "method": "One cell of this glass, which learned potentials quenched from the melt and DFT then relaxed. One cell's values scatter about the glass's. Springs hindered gas molecules from forming while it was hot, and where there is Si they also hinder any O from bonding to C or H. The density is an input. So fast a quench leaves far more dangling bonds than a real film has, and the composition may really crystallise or unmix. VASP then calculated the cells in r²SCAN+rVV10 at one k-point, without spin. A cell counts as relaxed if no force is over 0.15 eV/Å. A learned potential proposes how the ions follow a strain or a field, and directions in which it slides are pinned. That can leave one cell's modulus a fifth too high. The moduli are Voigt's averages, an upper bound. Neighbours are counted within 0.4 Å of the sum of their covalent radii but not across four-membered rings, and their means are over the atoms other than hydrogen. The mean bond length averages each kind of bond's median, and leaves out bonds to hydrogen. The formation energy is from the elements' crystals and molecules, whose runs had their own cutoff and k-meshes, with no correction. The electrons' responses are plain r²SCAN's. The spectrum is of independent electrons on a finer mesh, with the empty bands raised by HSE06's shift. The index is at 633 nm, from ε∞ in a finite field, with that spectrum's dispersion. A defect's absorption can pull a cell's index below √ε∞.", "check_against_measurements": {"summary": "Against measurements on deposited films, at their measured densities, this method's mean error, and its root-mean-square error in a change, were: Young's modulus 15% high and 31% (9 cases, and 4 with no value); index 31% high and 76% (10 cases, and 7 with no value); dielectric constant κ 4% low and 23% (13 cases, and 1 with no value). Over amorphous materials of all sorts, they were 1% high and 2% for 50 bond lengths, and 1% high and 13% for 53 coordination numbers. The index did no better than predicting no change. No formation energy or thermal conductivity was compared.", "properties": {"Young's modulus": {"bar": "missed, with an error in a change of 31%, against a bar of 22% and 143% for predicting no change", "least_change_taken_as_resolved": "37%"}, "dielectric constant κ": {"bar": "missed, with an error in a change of 23%, against a bar of 15% and 40% for predicting no change", "least_change_taken_as_resolved": "27%"}, "mean bond length": {"bar": "missed, with an error in a change of 2.7% among films, against a bar of 2% and 22% for predicting no change", "least_change_taken_as_resolved": "4%"}, "mean coordination number": {"bar": "missed, with an error in a change of 13% (15% among films), against a bar of 10% and 69% for predicting no change", "least_change_taken_as_resolved": "17%"}}, "failed": {"refractive index": "an error in a change of 76%, against a bar of 3.5% and 18% for predicting no change"}}, "atoms_in_the_cell": {"C": 61, "H": 6, "Si": 36}, "density_g_per_cm3": 2.632, "youngs_modulus_gpa": 248.969, "mean_coordination": 3.732, "mean_bond_length_angstrom": 1.811, "formation_energy_ev_per_atom": 0.326, "pressure_gpa": -2.0, "bulk_modulus_gpa": 142.067, "shear_modulus_gpa": 103.057, "hse06_gap_between_levels_at_gamma_ev": 0.439, "failures": ["It gave no response to a field. Its gap in r²SCAN is under 0.25 eV, which is too narrow for a finite field."], "structure_from_the_learned_potential": {"cubic_cell_side_angstrom": 10.335, "positions_angstrom": {"C": [[3.229, 10.103, 0.92], [6.597, 0.342, 4.563], [5.984, 4.532, 9.325], [4.235, 1.168, 7.125], [6.907, 3.345, 1.275], [3.58, 3.262, 2.942], [5.715, 5.837, 9.911], [9.749, 7.63, 7.25], [4.725, 1.977, 1.418], [9.847, 3.64, 6.943], [8.011, 5.393, 3.35], [5.324, 8.253, 4.054], [7.404, 0.111, 6.996], [1.744, 0.063, 3.86], [10.05, 8.657, 6.301], [6.879, 9.959, 5.808], [2.717, 8.948, 6.524], [4.868, 3.603, 8.942], [8.241, 9.093, 9.848], [7.857, 6.865, 3.73], [0.945, 5.203, 9.659], [0.342, 6.981, 4.689], [5.666, 3.026, 1.756], [7.129, 2.537, 6.912], [4.043, 5.989, 5.378], [10.164, 6.328, 6.982], [10.301, 8.313, 4.93], [6.036, 1.626, 4.509], [7.989, 1.442, 6.993], [9.481, 1.822, 9.521], [5.83, 9.271, 1.44], [3.871, 8.327, 3.505], [5.359, 8.599, 8.31], [7.18, 5.597, 5.678], [2.387, 1.843, 9.396], [3.603, 2.038, 2.365], [7.021, 6.418, 0.296], [2.593, 3.766, 6.812], [0.823, 9.532, 9.142], [5.375, 7.639, 7.079], [7.447, 6.899, 5.085], [1.014, 1.134, 6.857], [2.858, 4.281, 0.607], [4.939, 3.893, 2.775], [1.261, 3.142, 4.278], [3.43, 7.249, 0.506], [0.695, 1.437, 1.628], [5.136, 5.38, 2.461], [10.207, 0.163, 1.58], [3.197, 6.456, 8.275], [6.273, 1.046, 9.463], [7.306, 4.06, 9.18], [2.582, 3.833, 3.848], [1.492, 4.21, 0.093], [9.669, 1.104, 4.223], [0.657, 8.105, 9.72], [8.193, 6.266, 9.687], [8.348, 5.046, 9.1], [7.878, 7.988, 2.823], [7.419, 4.525, 4.545], [0.389, 6.006, 5.716]], "H": [[2.349, 4.848, 3.492], [0.589, 8.187, 0.486], [0.612, 6.695, 3.673], [9.283, 3.357, 2.453], [9.047, 5.13, 3.134], [8.706, 1.264, 4.698]], "Si": [[5.523, 5.775, 6.637], [6.553, 9.265, 3.168], [4.572, 0.851, 5.315], [0.816, 2.414, 0.007], [5.595, 2.113, 8.007], [3.508, 7.277, 6.653], [3.761, 4.726, 7.902], [4.066, 5.6, 0.928], [7.629, 2.42, 10.023], [3.731, 2.859, 10.263], [5.135, 0.421, 0.597], [10.276, 9.798, 3.491], [2.479, 10.312, 9.618], [9.998, 4.956, 8.277], [0.997, 9.644, 7.223], [4.564, 7.205, 9.32], [6.967, 5.186, 1.787], [5.849, 3.394, 4.43], [9.656, 10.328, 10.16], [4.603, 6.615, 3.783], [3.954, 8.612, 1.633], [9.722, 1.904, 7.576], [10.272, 2.45, 3.04], [0.911, 4.175, 5.836], [1.944, 6.776, 9.63], [3.723, 4.168, 5.358], [6.901, 9.765, 8.695], [2.331, 0.763, 2.232], [7.317, 8.184, 1.002], [3.881, 9.784, 7.837], [8.126, 4.014, 6.255], [0.996, 1.362, 4.997], [2.539, 2.025, 7.525], [3.059, 9.486, 4.696], [6.288, 8.229, 5.625], [9.238, 7.728, 9.097]]}}, "structure_relaxed_by_dft": {"cubic_cell_side_angstrom": 10.335, "positions_angstrom": {"C": [[3.236, 10.122, 0.946], [6.645, 0.357, 4.517], [5.996, 4.524, 9.315], [4.185, 1.207, 7.139], [6.902, 3.338, 1.282], [3.35, 3.561, 2.541], [5.741, 5.845, 9.905], [9.784, 7.617, 7.266], [4.716, 1.982, 1.459], [9.842, 3.625, 6.946], [8.079, 5.378, 3.327], [5.385, 8.273, 4.03], [7.416, 0.086, 6.989], [1.758, 0.064, 3.907], [10.075, 8.639, 6.297], [6.865, 9.978, 5.79], [2.722, 8.952, 6.531], [4.84, 3.62, 8.96], [8.25, 9.087, 9.847], [7.911, 6.864, 3.66], [1.106, 5.096, 9.773], [0.292, 6.923, 4.698], [5.631, 3.081, 1.725], [7.119, 2.518, 6.932], [4.07, 5.965, 5.346], [10.199, 6.313, 7.02], [10.274, 8.273, 4.919], [6.065, 1.641, 4.555], [7.989, 1.432, 7.035], [9.479, 1.812, 9.566], [5.836, 9.243, 1.419], [3.901, 8.365, 3.509], [5.364, 8.607, 8.293], [7.126, 5.623, 5.56], [2.353, 1.883, 9.428], [3.575, 2.096, 2.385], [7.03, 6.411, 0.282], [2.595, 3.77, 6.757], [0.823, 9.508, 9.155], [5.38, 7.649, 7.041], [7.432, 6.908, 5.031], [1.018, 1.14, 6.88], [2.934, 4.188, 1.048], [4.877, 3.99, 2.686], [1.19, 3.18, 4.225], [3.46, 7.247, 0.48], [0.665, 1.403, 1.688], [5.216, 5.469, 2.448], [10.272, 0.048, 1.61], [3.221, 6.441, 8.246], [6.252, 1.036, 9.468], [7.302, 4.036, 9.191], [2.463, 3.969, 3.734], [1.503, 4.158, 0.359], [9.658, 1.083, 4.257], [0.685, 8.054, 9.75], [8.229, 6.248, 9.684], [8.38, 5.013, 9.134], [7.892, 7.958, 2.763], [7.432, 4.53, 4.516], [0.412, 5.977, 5.748]], "H": [[2.13, 5.0, 3.528], [0.65, 8.147, 0.522], [0.524, 6.606, 3.68], [9.136, 3.25, 2.433], [9.119, 5.103, 3.142], [8.699, 1.179, 4.755]], "Si": [[5.541, 5.782, 6.609], [6.611, 9.298, 3.143], [4.467, 1.066, 5.282], [0.8, 2.382, 0.097], [5.56, 2.112, 8.018], [3.521, 7.28, 6.615], [3.807, 4.722, 7.82], [4.193, 5.647, 0.925], [7.607, 2.391, 10.043], [3.728, 2.856, 10.282], [5.139, 0.428, 0.627], [10.321, 9.8, 3.518], [2.477, 10.323, 9.64], [10.039, 4.911, 8.319], [1.004, 9.642, 7.227], [4.591, 7.211, 9.286], [7.015, 5.184, 1.777], [5.756, 3.365, 4.29], [9.69, 10.294, 10.183], [4.641, 6.658, 3.776], [3.981, 8.613, 1.629], [9.726, 1.892, 7.621], [10.187, 2.428, 3.061], [0.917, 4.153, 5.83], [2.009, 6.752, 9.636], [3.658, 4.132, 5.219], [6.907, 9.749, 8.687], [2.332, 0.778, 2.284], [7.32, 8.177, 0.947], [3.881, 9.802, 7.826], [8.134, 3.889, 6.168], [0.996, 1.389, 5.005], [2.518, 2.054, 7.548], [3.114, 9.529, 4.724], [6.285, 8.262, 5.606], [9.277, 7.723, 9.112]]}}, "run_times": ["melt and quenches on learned NEPs in LAMMPS, and an anneal on PET-MAD-S 1.6, 6 runs (102 to 103 atoms): 5,402 to 7,605 s each on 4 vCPUs (AMD EPYC).", "r²SCAN+rVV10 relaxation in VASP, 5 runs (102 to 103 atoms): 582 to 1,237 s each on 16 vCPUs (AMD EPYC, Intel Xeon).", "a step, with no result, 3 runs: 39 to 80 s each on 16 vCPUs (AMD EPYC, Intel Xeon).", "r²SCAN+rVV10 elastic constants in VASP, 4 runs (102 to 103 atoms): 548 to 1,267 s each on 16 vCPUs (AMD EPYC).", "HSE06 levels in VASP, 3 runs (102 to 103 atoms): 206 to 922 s each on 16 vCPUs (AMD EPYC).", "r²SCAN optical spectrum in VASP, 3 runs (102 to 103 atoms): 417 to 525 s each on 16 vCPUs (AMD EPYC).", "r²SCAN+rVV10 elastic constants in VASP, with no result: 203 s on 16 vCPUs (Intel Xeon)."]}